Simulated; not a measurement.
{"formula": "LaSc2Pd2", "space_group": "I4/mmm", "property": "Bader charges", "method": {"name": "r²SCAN, with Bader's analysis of the density", "program": "our DFT code", "known_error": "In our tests on over 100 crystals, our DFT code's and VASP's mean charges of an element differed by 0.01 e in the median, and by about 0.3 e at most, in perchlorates, where our DFT code's match a calculation with all the electrons."}, "notes": ["A Bader charge is not an oxidation state: in a salt it's usually smaller, and in an alloy it also counts how the atoms share the space.", "Our own script averages the atoms' charges, and gives any maximum of the density on a bond between two like atoms of a non-metal or metalloid to those atoms.", "Electrons between the atoms, as in an electride, count as an atom's unless the density has a maximum there."], "values": {"mean_charges_e": {"La": 1.34, "Sc": 1.37, "Pd": -2.03}, "mean_basin_volumes_Å3": {"La": 25.8, "Sc": 13.0, "Pd": 32.1}}, "structure": {"cell": {"a": 4.449, "c": 11.722}, "sites": [["La", "2a", 0, 0, 0], ["Sc", "4d", 0, 0.5, 0.25], ["Pd", "4e", 0, 0, 0.3841]], "relaxed_in": "r²SCAN", "starting_structure": "a calculated one from the Alexandria database"}, "ground_state": {"method": "r²SCAN", "program": "our DFT code", "energy_above_hull_meV_per_atom": 82, "magnetic_order": "none"}, "run_times": {"this_property": ["Our DFT code, r²SCAN single point with Bader charges (5 atoms, 864 k-points): 16 s on 4 vCPUs (Intel Xeon)."]}}